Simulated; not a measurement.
{"formula": "Pd3CrSe4", "space_group": "P-43m", "property": "relaxed structure and formation energy", "method": {"name": "r²SCAN", "program": "dft", "known_error": "On magnetic metals in our tests, it missed measured formation enthalpies by 0.08 eV per atom and volumes by 2% on average. Its competing phases and elements may have used any of our builds. Put on one zero, their energies agreed within 0.13 meV per atom in nine of ten, but about one magnetic run in fifty ended in another state."}, "notes": ["A learned potential took the relaxation's first steps, and DFT finished it. No distortion of lower symmetry was looked for, except any that an order of spins or orbitals brings, so the crystal may be unstable against one.", "The hull is built from a list of measured and predicted phases of these elements, in the same method. Most of those were relaxed by a learned potential and then loosely by DFT, which in a few left the potential's cell as it was.", "In our tests the cohesive energies of 22 transition metals missed by 0.4 eV per atom on average, and a compound carries its elements' errors in proportion.", "The states at the Fermi level are averaged over about 0.1 eV.", "Our list of phases has no other structure of this formula, so none was compared.", "Without a U, r²SCAN can turn an insulating sulfide or selenide with moments into a metal, as r²SCAN did GaV₄S₈ in our tests, though most such metals had no gap in HSE06 either."], "caution": "Some of these results are doubtful; see the notes after them.", "values": {"formation_energy_eV_per_atom": -0.305, "energy_above_hull_meV_per_atom": 207, "cohesive_energy_eV_per_atom": 3.54, "band_gap_eV": 0.0, "states_at_fermi_level_per_eV_per_atom": 0.79, "unenhanced_sommerfeld_coefficient_mJ_per_K2_per_mol_of_atoms": 1.87, "density_g_per_cm3": 5.86, "volume_Å3_per_atom": 24.34, "magnetic_order": "antiferromagnetic", "kind_of_order_is_decided_in_this_method": false, "net_moment_μB_per_formula_unit": 0.0, "dimensions_of_bonding": 3, "is_polar": false, "nearest_neighbours_Å": {"Cr–Se": 2.33, "Pd–Se": 2.45}, "neighbours": {"Pd": "4 Se at 2.45 Å and 2 Cr at 2.90 Å [PdSe₄ tetrahedron, angles 101 to 114°]", "Cr": "4 Se at 2.33 Å and 6 Pd at 2.90 Å [CrSe₄ tetrahedron]", "Se": "1 Cr at 2.33 Å and 3 Pd at 2.45 Å"}, "lowest_mixture_of_other_formulas": [{"formula": "Pd17Se15", "space_group": "Pm-3m", "share_of_atoms": 0.595, "formation_energy_eV_per_atom": -0.375, "structure_is_from": "the Materials Project"}, {"formula": "Cr2Se3", "space_group": "R-3", "share_of_atoms": 0.312, "formation_energy_eV_per_atom": -0.834, "structure_is_from": "the Materials Project"}, {"formula": "Pd7Se4", "space_group": "P2_12_12", "share_of_atoms": 0.093, "formation_energy_eV_per_atom": -0.302, "structure_is_from": "the Materials Project"}], "energy_above_that_mixture_meV_per_atom": 207}, "structure": {"cell": {"a": 5.796}, "sites": [["Pd", "3c", 0, 0.5, 0.5], ["Cr", "1b", 0.5, 0.5, 0.5], ["Se", "4e", 0.2683, 0.2683, 0.2683]], "relaxed_in": "r²SCAN", "before_relaxation": {"source": "a calculated one from the Alexandria database", "space_group": "P-43m", "cell": {"a": 5.843}, "sites": [["Pd", "3c", 0, 0.5, 0.5], ["Cr", "1b", 0.5, 0.5, 0.5], ["Se", "4e", 0.2676, 0.2676, 0.2676]]}}, "notes_on_the_results": {"notes": ["Through its 4 Se, Pd shares edges with 2 Cr, and corners with 8 Pd (Pd–Se–Pd 113°). Through its 4 Se, Cr shares edges with 6 Pd.", "The formation energy is relative to fcc Pd (ferromagnetic in r²SCAN, unlike the real metal; the moments lower that metal by about 10 meV per Pd atom), antiferromagnetic bcc Cr and trigonal Se.", "The magnetic order is undecided, since the lowest states are too close to rank with confidence. Only some starts reach its moments, and DFT often gives such a metal moments that the real one lacks, so this one's may not be real."]}, "run_times": {"relaxation_and_ground_state": ["The learned potential PET-OMat, first guess at the structure, which DFT may not use (8 atoms): 9 s on 4 vCPUs (AMD EPYC).", "r²SCAN single point, 16 runs: from 11 s (8 atoms, 256 k-points, light settings) to 55 s (16 atoms, 128 k-points, spin-polarised, light settings) on 4 vCPUs (AMD EPYC), summing to 7.0 min.", "r²SCAN single point, 7 runs (16 atoms, spin-polarised): from 14 s (6×6×6 k-mesh) to 32 s (128 k-points, light settings) on 16 vCPUs (AMD EPYC), summing to 2.8 min.", "r²SCAN relaxation, 2 runs (8 atoms, 256 k-points): 12 s (2 steps) and 19 s (5 steps) on 4 vCPUs (AMD EPYC).", "r²SCAN relaxation, 6 runs (spin-polarised): from 18 s (8 atoms, 256 k-points, 6 steps) to 77 s (16 atoms, 5×5×5 k-mesh, 8 steps) on 16 vCPUs (AMD EPYC), summing to 5.1 min.", "r²SCAN single point with band energies (16 atoms, 6×6×6 k-mesh, bands at 29 k-points, spin-polarised): 35 s on 16 vCPUs (AMD EPYC).", "Together these used 2.8 vCPU-hours."]}}